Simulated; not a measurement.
{"formula": "AgHfO(AsO4)", "space_group": "C2/c", "property": "relaxed structure and formation energy", "method": {"name": "r²SCAN", "program": "dft", "known_error": "On oxides and halides in our tests, it missed measured formation enthalpies by 0.07 eV per atom and volumes by 1% on average. Its competing phases and elements may have used any of our builds. Put on one zero, their energies agreed within 0.13 meV per atom in nine of ten, but about one magnetic run in fifty ended in another state."}, "notes": ["The values with spin–orbit coupling rest on a further run, with no atom moved. All the others leave it out.", "The hull is built from a list of measured and predicted phases of these elements, in the same method. Most of those were relaxed by a learned potential and then loosely by DFT, which in a few left the potential's cell as it was.", "In our tests the cohesive energies of 22 transition metals missed by 0.4 eV per atom on average, and a compound carries its elements' errors in proportion.", "A label such as O1 counts that element's sites, in the structure's order.", "The formation energy is relative to fcc Ag, hcp Hf, black As (not its usual form) and O₂ molecules.", "Our list of phases has no other structure of this formula, so none was compared.", "r²SCAN puts Cu's and Ag's filled d levels too high, so such a compound's gap is typically 0.8 to 1.5 eV too narrow, and can close."], "caution": "Some of these results are doubtful; see the notes after them.", "structure": {"cell": {"a": 7.156, "b": 8.985, "c": 7.628, "beta": 115.67}, "sites": [["Ag", "4e", 0, 0.3226, 0.25], ["Hf", "4a", 0, 0, 0], ["As", "4e", 0, 0.6762, 0.25], ["O", "4e", 0, 0.0709, 0.25], ["O", "8f", 0.0878, 0.2169, 0.6196], ["O", "8f", 0.1858, 0.4387, 0.9025]], "relaxed_in": "r²SCAN", "before_relaxation": {"source": "a calculated one from the Alexandria database", "space_group": "C2/c", "cell": {"a": 7.366, "b": 9.03, "c": 7.754, "beta": 116.33}, "sites": [["Ag", "4e", 0, 0.3177, 0.25], ["Hf", "4a", 0, 0, 0], ["As", "4e", 0, 0.6728, 0.25], ["O", "4e", 0, 0.0656, 0.25], ["O", "8f", 0.076, 0.2194, 0.6109], ["O", "8f", 0.1891, 0.4452, 0.8954]]}}, "values": {"formation_energy_eV_per_atom": -2.056, "energy_above_hull_meV_per_atom": 22, "cohesive_energy_eV_per_atom": 5.34, "band_gap_eV": 2.48, "gap_is_direct": true, "least_direct_gap_eV": 2.48, "density_g_per_cm3": 6.63, "volume_Å3_per_atom": 13.81, "magnetic_order": "none", "formation_energy_with_spin_orbit_eV_per_atom": -2.052, "band_gap_with_spin_orbit_eV": 2.43, "least_direct_gap_with_spin_orbit_eV": 2.43, "dimensions_of_bonding": 3, "is_polar": false, "nearest_neighbours_Å": {"As–O": 1.69, "Hf–O": 2.01, "Ag–O": 2.26}, "neighbours": {"Ag": "7 O at 2.26 to 2.78 Å", "Hf": "6 O (2 at 2.01, 2 at 2.11 and 2 at 2.13 Å) [HfO₆ octahedron]", "As": "4 O at 1.69 Å [AsO₄ tetrahedron, angles 105 to 112°]", "O1": "2 Hf at 2.01 Å (143° apart) and 1 Ag at 2.26 Å", "O2": "1 As at 1.69 Å, 1 Hf at 2.13 Å (As–O–Hf 131°) and 2 Ag at 2.70 and 2.78 Å", "O3": "1 As at 1.69 Å, 1 Hf at 2.11 Å (As–O–Hf 143°) and 1 Ag at 2.53 Å"}, "shortest_distances_of_other_pairs_Å": {"Ag–Hf": 3.47, "Hf–Hf": 3.81}, "lowest_mixture_of_other_formulas": [{"formula": "Hf2O(AsO4)2", "space_group": "C2/m", "share_of_atoms": 0.542, "formation_energy_eV_per_atom": -2.492, "structure_is_by_analogy": true}, {"formula": "Ag3AsO4", "space_group": "C2/c", "share_of_atoms": 0.333, "formation_energy_eV_per_atom": -0.757, "structure_is_by_analogy": true}, {"formula": "HfO2", "space_group": "P2_1/c", "share_of_atoms": 0.125, "formation_energy_eV_per_atom": -3.802, "structure_is_from": "the Materials Project"}], "energy_above_that_mixture_meV_per_atom": 22}, "notes_on_the_results": {"notes": ["A learned potential took the relaxation's first steps, and DFT finished it. Its relaxation looked for no distortion of lower symmetry, except any that an order of spins or orbitals brings. A separate calculation of its harmonic phonons, in the same method, gave an imaginary mode. That may mean that the crystal would distort at 0 K. These values are for the structure as given.", "Through its 7 O, Ag shares edges with 2 Ag, 4 Hf and 1 As, and corners with 4 As. Through its 6 O, Hf shares edges with 4 Ag, and corners with 2 Hf (Hf–O–Hf 143°) and 4 As. Through its 4 O, As shares an edge with 1 Ag, and corners with 4 Ag and 4 Hf.", "No moments survive from a start with parallel spins.", "The band gap is direct, at Γ."]}, "run_times": {"relaxation_and_ground_state": ["The learned potential PET-MAD, first guess at the structure, which DFT may not use (16 atoms): 11 s on 4 vCPUs (Intel Xeon).", "r²SCAN single point, 2 runs (16 atoms): 11 s (30 k-points) and 16 s (45 k-points, spin-polarised) on 4 vCPUs (AMD EPYC).", "r²SCAN single point (16 atoms, 175 k-points): 11 s on 16 vCPUs (AMD EPYC).", "r²SCAN relaxation (16 atoms, 45 k-points, 6 steps): 10 s on 16 vCPUs (AMD EPYC).", "r²SCAN single point with band energies (16 atoms, 45 k-points, bands at 118 k-points): 13 s on 16 vCPUs (AMD EPYC).", "r²SCAN single point with band energies (16 atoms, 45 k-points, bands at 5 k-points): 15 s on 4 vCPUs (AMD EPYC).", "r²SCAN+SOC single point with band energies (16 atoms, 30 k-points, bands at 10 k-points): 10 s on 16 vCPUs (AMD EPYC).", "Together these used 15 vCPU-minutes."]}}